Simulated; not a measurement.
{"formula": "Rb3V5O14", "space_group": "P31m", "property": "refractive index and optical absorption", "method": {"name": "r²SCAN by independent particles, moved to HSE06's gap, without excitons, local fields, phonons or spin–orbit coupling", "program": "dft", "known_error": "In our tests on 54 crystals with direct gaps over 1.2 eV, it missed the refractive index measured below the gap by 3% on average, while Abbe numbers were about a quarter too high, and absorption near the edge was often only half the measured."}, "notes": ["The onsets share the error of HSE06's gap. In our tests on 25 oxides of early transition metals to which it gave 2 to 4 eV, HSE06 missed the measured gap, mostly an edge of absorption, by 0.4 eV on average, and was usually too wide.", "The remaining notes are on the crystal's structure and ground state.", "In our tests on thirteen oxides of pentavalent V, the gap in r²SCAN was from 13% narrower than the measured one to 30% wider, and more often wider."], "structure": {"cell": {"a": 8.657, "c": 5.373}, "sites": [["Rb", "3c", 0.3855, 0, 0], ["V", "2b", "1/3", "2/3", 0.4774], ["V", "3c", 0.7701, 0, 0.4939], ["O", "2b", "1/3", "2/3", 0.7801], ["O", "3c", 0.1676, 0, 0.4336], ["O", "3c", 0.7461, 0, 0.789], ["O", "6d", 0.1688, 0.7081, 0.3667]], "relaxed_in": "r²SCAN", "starting_structure": "a measured one from the Crystallography Open Database"}, "values": {"refractive_index_at_long_wavelengths": 2.02, "electronic_permittivity": 4.1, "refractive_index_at_589_nm": 2.12, "refractive_index_at_589_nm_by_polarisation": {"across c": 2.18, "along c": 2.0}, "birefringence_at_long_wavelengths": 0.105, "birefringence_at_589_nm": 0.174, "abbe_number": 13, "onset_of_direct_absorption_at_1_per_μm_eV": 3.58, "onset_above_band_gap_eV": 0.08, "onset_of_direct_absorption_at_10_per_μm_eV": 3.69, "direct_absorption_at_589_nm_per_μm": 0, "efficiency_of_an_ideal_solar_cell_0.5_μm_thick_by_direct_absorption_percent": 0.9}, "ground_state": {"method": "r²SCAN", "program": "dft", "energy_above_hull_meV_per_atom": 0, "magnetic_order": "none"}, "notes_on_the_results": {"notes": ["Every transition is moved up by 1.11 eV, which makes the least direct gap 3.58 eV, as in HSE06. The band gap in HSE06 is 3.49 eV, and without phonons nothing is absorbed between the two.", "The transition across r²SCAN's least direct gap, at Γ, is weak: its Kane energy 2|p|²/m is 0.64 eV, as a mean over polarisations (0.96 across c and 0.00 along c). That is summed over the 2 transitions within about 0.03 eV of the lowest. The first transition at that point whose mean Kane energy is 1 eV or more lies 0.26 eV higher.", "Some polarisation reaches 1 per μm at 3.58 eV, and at 3.87 eV all of them do, a spread of 0.29 eV. By axis, it is first reached at 3.58 eV across c and 3.87 eV along c.", "Up to 11 eV, the mean ε₂, smoothed, has peaks of 6.0 at 3.9 eV, 4.4 at 5.5 eV, 3.9 at 8.1 eV and 4.4 at 8.9 eV."]}, "run_times": {"this_property": ["HSE06 single point with band energies (22 atoms, 45 k-points, bands at 3 k-points): 41 s on 16 vCPUs (AMD EPYC).", "r²SCAN single point with independent-particle optics, 2 runs (22 atoms, 48 k-points): 43 s (1 k-point for the optics, 58 empty bands) and 11 min (97 empty bands) on 4 vCPUs (AMD EPYC).", "Together these used 57 vCPU-minutes."]}}